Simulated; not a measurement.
{"formula": "Cs2P2Se6", "space_group": "Immm", "property": "band gap", "method": {"name": "HSE06, without phonons or spin–orbit coupling, but for the values that name the coupling", "program": "dft", "known_error": "In our tests on 150 semiconductors to which it gave 1 to 4 eV, HSE06 missed the measured gap by 0.3 eV on average, and was up to about 1 eV too narrow in ionic ones."}, "notes": ["HSE06's band edges were sought on its k-mesh, at points where the ground state's bands lie at or near their edges, and where its own levels pointed to a narrower gap. So a place that symmetry doesn't fix is usually taken from those bands, and is only rough.", "Coordinates of k are in the reciprocal axes of the conventional cell."], "structure": {"cell": {"a": 7.417, "b": 8.857, "c": 9.808}, "sites": [["Cs", "4g", 0, 0.2692, 0], ["P", "4i", 0, 0, 0.3383], ["Se", "4h", 0, 0.1902, 0.5], ["Se", "8m", 0.2471, 0, 0.2264]], "relaxed_in": "r²SCAN+rVV10", "starting_structure": "a calculated one, made by putting other elements into a structure from the Materials Project or the Crystallography Open Database and relaxing it with the learned potential PET-OMat"}, "values": {"band_gap_eV": 1.81, "gap_type": "indirect, but nearly direct", "valence_top_at": "near k = (0, 0, 0.3)", "conduction_bottom_at": "zone-boundary point k = (0, 0.5, 0.5)", "least_direct_gap_eV": 1.83, "least_direct_gap_at": "zone-boundary point k = (0, 0.5, 0.5)", "band_gap_with_spin_orbit_eV": 1.81}, "ground_state": {"method": "r²SCAN+rVV10", "program": "dft", "energy_above_hull_meV_per_atom": 0, "band_gap_eV": 1.18, "magnetic_order": "none"}, "notes_on_the_results": {"notes": ["Spin–orbit coupling doesn't change the gap in r²SCAN on this structure, and so is taken not to change HSE06's."]}, "run_times": {"this_property": ["HSE06 single point with band energies (10 atoms, 45 k-points, bands at 7 k-points): 23 s on 16 vCPUs (AMD EPYC).", "r²SCAN single point, 2 runs (10 atoms): 5 s (3×3×3 k-mesh) and 15 s (5×5×5 k-mesh) on 4 vCPUs.", "r²SCAN single point with band energies, 2 runs (10 atoms, 3×3×3 k-mesh): 9 s (bands at 18 k-points) and 19 s (bands at 53 k-points) on 4 vCPUs.", "r²SCAN+SOC single point with band energies (10 atoms, 3×3×3 k-mesh, with a search for the band edges over many further k-points): 9 s on 16 vCPUs (AMD EPYC).", "Together these used 12 vCPU-minutes.", "Of these, the runs added for a study of the band edges with spin–orbit coupling (methods run: r²SCAN, r²SCAN+SOC) used 5.6 vCPU-minutes.", "A calculation may also rest on runs that weren't added for it."]}}